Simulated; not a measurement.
{"series": "Ions by the loss of Me from MMe3(CH2Ph), in the gas", "what_changes": "the central atom, M", "about": "These values are gathered from the members' own records, and the series may have further members that aren't given here. A pair of members is compared in the methods that have both. The methods disagree on it if two put it in opposite orders, each by more than any stated margin, and it's otherwise too close to tell if one is within that margin. Signs are counted likewise. A percentage is null where the mean size is within the margin. Agreement between methods doesn't show that they're right.", "quantities": [{"quantity": "the threshold at 0 K of dissociative attachment, with the electron on what is lost, in eV", "methods_and_checks": ["A threshold is the least energy that an electron has to bring for the parts at rest, with no barrier or resonance calculated, and a negative one means that the step gives out energy. Single points in PySCF, in a triple-zeta basis with diffuse functions (quadruple zeta for CCSD(T)), on ωB97X-D3(BJ) structures, with a shared spin–orbit shift and, unless the value is vertical, zero-point energy. A member may never have been made. Each ion has the lowest form that any start reached. Other isomers weren't searched for, and may lie lower. Thresholds of attachment aren't checked against measurements."], "members": [{"member": "e⁻ + SiMe3(CH2Ph) → SiMe2(CH2Ph) + CH3⁻", "ωB97M-V": 3.97, "PBE0-D3(BJ)": 3.85, "r²SCAN-D4": 3.73, "B2GP-PLYP-D3(BJ)": 3.89}, {"member": "e⁻ + GeMe3(CH2Ph) → GeMe2(CH2Ph) + CH3⁻", "ωB97M-V": 3.37, "PBE0-D3(BJ)": 3.38, "r²SCAN-D4": 3.26, "B2GP-PLYP-D3(BJ)": 3.42}, {"member": "e⁻ + SnMe3(CH2Ph) → SnMe2(CH2Ph) + CH3⁻", "ωB97M-V": 2.9, "PBE0-D3(BJ)": 2.91, "r²SCAN-D4": 2.75, "B2GP-PLYP-D3(BJ)": 2.92}], "agreement": {"margin": 0.05, "all methods": {"on_each_member's_sign": {"agree": 3, "disagree": 0}, "on_each_pair's_order": {"agree": 3, "disagree": 0}}, "PBE0-D3(BJ) against ωB97M-V": {"on_each_member's_sign": {"agree": 3, "disagree": 0}, "on_each_pair's_order": {"agree": 3, "disagree": 0}, "mean_difference": -0.0333, "mean_absolute_difference_as_percent_of_the_mean_size": 1.4, "mean_absolute_difference_in_changes_between_members_as_percent_of_their_mean_size": 12.1}, "r²SCAN-D4 against ωB97M-V": {"on_each_member's_sign": {"agree": 3, "disagree": 0}, "on_each_pair's_order": {"agree": 3, "disagree": 0}, "mean_difference": -0.167, "mean_absolute_difference_as_percent_of_the_mean_size": 4.9, "mean_absolute_difference_in_changes_between_members_as_percent_of_their_mean_size": 12.1}, "B2GP-PLYP-D3(BJ) against ωB97M-V": {"on_each_member's_sign": {"agree": 3, "disagree": 0}, "on_each_pair's_order": {"agree": 3, "disagree": 0}, "mean_difference": -0.00333, "mean_absolute_difference_as_percent_of_the_mean_size": 1.5, "mean_absolute_difference_in_changes_between_members_as_percent_of_their_mean_size": 12.1}}}, {"quantity": "the threshold at 0 K of dissociative ionisation, in eV", "methods_and_checks": ["A threshold is the least energy that an electron has to bring for the parts at rest, with no barrier or resonance calculated, and a negative one means that the step gives out energy. Single points in PySCF, in a triple-zeta basis with diffuse functions (quadruple zeta for CCSD(T)), on ωB97X-D3(BJ) structures, with a shared spin–orbit shift and, unless the value is vertical, zero-point energy. A member may never have been made. Each ion has the lowest form that any start reached. Other isomers weren't searched for, and may lie lower. The check that follows covers only the members that are marked as within it. On 16 measured thresholds of dissociative ionisation (of halomethanes, three hydrides and three carbonyls), ωB97M-V is off by a mean of 0.25 eV (2.1%), which passes the limit of 3% that was set beforehand, as do its trends."], "members": [{"member": "e⁻ + SiMe3(CH2Ph) → SiMe2(CH2Ph)⁺ (rearranged) + CH3 + 2 e⁻", "note": "SiMe2(CH2Ph)⁺ has 1 new Si–C contact at a bonding distance (2.14 Å). So this value isn't comparable with an intact ion's.", "ωB97M-V": 9.67, "PBE0-D3(BJ)": 9.59, "r²SCAN-D4": 9.47, "B2GP-PLYP-D3(BJ)": 9.62}, {"member": "e⁻ + GeMe3(CH2Ph) → GeMe2(CH2Ph)⁺ + CH3 + 2 e⁻", "ωB97M-V": 9.37, "PBE0-D3(BJ)": 9.28, "r²SCAN-D4": 9.17, "B2GP-PLYP-D3(BJ)": 9.32}, {"member": "e⁻ + SnMe3(CH2Ph) → SnMe2(CH2Ph)⁺ + CH3 + 2 e⁻", "ωB97M-V": 8.99, "PBE0-D3(BJ)": 8.87, "r²SCAN-D4": 8.74, "B2GP-PLYP-D3(BJ)": 8.88}], "agreement": {"margin": 0.05, "all methods": {"on_each_member's_sign": {"agree": 3, "disagree": 0}, "on_each_pair's_order": {"agree": 3, "disagree": 0}}, "PBE0-D3(BJ) against ωB97M-V": {"on_each_member's_sign": {"agree": 3, "disagree": 0}, "on_each_pair's_order": {"agree": 3, "disagree": 0}, "mean_difference": -0.0967, "mean_absolute_difference_as_percent_of_the_mean_size": 1.0, "mean_absolute_difference_in_changes_between_members_as_percent_of_their_mean_size": 5.9}, "r²SCAN-D4 against ωB97M-V": {"on_each_member's_sign": {"agree": 3, "disagree": 0}, "on_each_pair's_order": {"agree": 3, "disagree": 0}, "mean_difference": -0.217, "mean_absolute_difference_as_percent_of_the_mean_size": 2.3, "mean_absolute_difference_in_changes_between_members_as_percent_of_their_mean_size": 7.4}, "B2GP-PLYP-D3(BJ) against ωB97M-V": {"on_each_member's_sign": {"agree": 3, "disagree": 0}, "on_each_pair's_order": {"agree": 3, "disagree": 0}, "mean_difference": -0.07, "mean_absolute_difference_as_percent_of_the_mean_size": 0.7, "mean_absolute_difference_in_changes_between_members_as_percent_of_their_mean_size": 8.8}}}, {"quantity": "the threshold at 0 K of dissociative attachment, with the electron on what remains, in eV", "methods_and_checks": ["A threshold is the least energy that an electron has to bring for the parts at rest, with no barrier or resonance calculated, and a negative one means that the step gives out energy. Single points in PySCF, in a triple-zeta basis with diffuse functions (quadruple zeta for CCSD(T)), on ωB97X-D3(BJ) structures, with a shared spin–orbit shift and, unless the value is vertical, zero-point energy. A member may never have been made. Each ion has the lowest form that any start reached. Other isomers weren't searched for, and may lie lower. Thresholds of attachment aren't checked against measurements."], "members": [{"member": "e⁻ + SiMe3(CH2Ph) → SiMe2(CH2Ph)⁻ + CH3", "ωB97M-V": 2.82, "PBE0-D3(BJ)": 2.75, "r²SCAN-D4": 2.57, "B2GP-PLYP-D3(BJ)": 2.77}, {"member": "e⁻ + GeMe3(CH2Ph) → GeMe2(CH2Ph)⁻ + CH3", "ωB97M-V": 1.91, "PBE0-D3(BJ)": 1.89, "r²SCAN-D4": 1.64, "B2GP-PLYP-D3(BJ)": 1.9}, {"member": "e⁻ + SnMe3(CH2Ph) → SnMe2(CH2Ph)⁻ + CH3", "ωB97M-V": 1.12, "PBE0-D3(BJ)": 1.07, "r²SCAN-D4": 0.79, "B2GP-PLYP-D3(BJ)": 1.02}], "agreement": {"margin": 0.05, "all methods": {"on_each_member's_sign": {"agree": 3, "disagree": 0}, "on_each_pair's_order": {"agree": 3, "disagree": 0}}, "PBE0-D3(BJ) against ωB97M-V": {"on_each_member's_sign": {"agree": 3, "disagree": 0}, "on_each_pair's_order": {"agree": 3, "disagree": 0}, "mean_difference": -0.0467, "mean_absolute_difference_as_percent_of_the_mean_size": 2.4, "mean_absolute_difference_in_changes_between_members_as_percent_of_their_mean_size": 2.9}, "r²SCAN-D4 against ωB97M-V": {"on_each_member's_sign": {"agree": 3, "disagree": 0}, "on_each_pair's_order": {"agree": 3, "disagree": 0}, "mean_difference": -0.283, "mean_absolute_difference_as_percent_of_the_mean_size": 14.5, "mean_absolute_difference_in_changes_between_members_as_percent_of_their_mean_size": 4.7}, "B2GP-PLYP-D3(BJ) against ωB97M-V": {"on_each_member's_sign": {"agree": 3, "disagree": 0}, "on_each_pair's_order": {"agree": 3, "disagree": 0}, "mean_difference": -0.0533, "mean_absolute_difference_as_percent_of_the_mean_size": 2.7, "mean_absolute_difference_in_changes_between_members_as_percent_of_their_mean_size": 5.3}}}]}